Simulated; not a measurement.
{"formula": "KLuO2", "space_group": "R-3m", "property": "Bader charges", "method": {"name": "r²SCAN, with Bader's analysis of the density", "program": "our DFT code", "known_error": "In our tests on over 100 crystals, our DFT code's and VASP's mean charges of an element differed by 0.01 e in the median, and by about 0.3 e at most, in perchlorates, where our DFT code's match a calculation with all the electrons."}, "notes": ["A Bader charge is not an oxidation state: in a salt it's usually smaller, and in an alloy it also counts how the atoms share the space.", "Our own script averages the atoms' charges, and gives any maximum of the density on a bond between two like atoms of a non-metal or metalloid to those atoms.", "The remaining notes are on the crystal's structure and ground state.", "The gap in r²SCAN is typically 20 to 30% too narrow, by our tests."], "values": {"mean_charges_e": {"K": 0.81, "Lu": 2.14, "O": -1.47}, "mean_basin_volumes_Å3": {"K": 17.9, "Lu": 12.1, "O": 15.4}}, "structure": {"cell": {"a": 3.371, "c": 18.539}, "sites": [["K", "3a", 0, 0, 0], ["Lu", "3b", 0, 0, 0.5], ["O", "6c", 0, 0, 0.2281]], "relaxed_in": "r²SCAN", "starting_structure": "a calculated one from the Materials Project"}, "ground_state": {"method": "r²SCAN", "program": "our DFT code", "energy_above_hull_meV_per_atom": 0, "magnetic_order": "none"}, "run_times": {"this_property": ["Our DFT code, r²SCAN single point with Bader charges (4 atoms, 722 k-points): 13 s on 4 vCPUs (Intel Xeon)."]}}